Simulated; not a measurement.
{"formula": "Ir5In2Sn5", "space_group": "I4mm", "property": "electric field gradients and quadrupole couplings", "method": {"name": "r²SCAN", "program": "our DFT code", "known_error": "In our tests on 74 crystals, 83 quadrupole couplings of various elements lay typically 10% from the measured ones, and within 25% four times in five, though small ones can be far off."}, "notes": ["The gradients are for atoms at rest. Vzz is the tensor's principal value of largest size. A coupling is the size of eQVzz/h, for the isotope's tabulated quadrupole moment Q (Stone, IAEA, INDC(NDS)-0833, 2021). A site's number counts its element's sites in the structure's order. The gradients are calculated with harder PAW data than usual, which can change the gradients at elements other than Ir by about a tenth.", "Spin–orbit coupling is left out, which can move the gradients at and beside Ir, In and Sn. In our tests it moved some heavy elements' by next to nothing, and Bi's in Bi₂Se₃ by over half."], "caution": "Some of these results are doubtful; see the notes after them.", "structure": {"cell": {"a": 8.595, "c": 6.467}, "sites": [["Ir", "2a", 0, 0, 0], ["Ir", "8d", 0.2375, 0, 0.3194], ["In", "4b", 0, 0.5, 0.0798], ["Sn", "2a", 0, 0, 0.6017], ["Sn", "8c", 0.2167, 0.2167, 0.991]], "relaxed_in": "r²SCAN", "starting_structure": "a calculated one, made by putting other elements into a structure from the Materials Project or the Crystallography Open Database and relaxing it with the learned potential PET-OMat"}, "values": {"sites": {"In": {"Vzz_1e21_V_per_m2": 3.28, "asymmetry": 0.21, "isotope": "115In", "quadrupole_coupling_size_MHz": 61.3, "highest_NQR_line_MHz": 10.2}, "Sn1": {"Vzz_1e21_V_per_m2": -26.5, "asymmetry": 0.0}, "Sn2": {"Vzz_1e21_V_per_m2": -23.6, "asymmetry": 0.76}}}, "ground_state": {"method": "r²SCAN", "program": "our DFT code", "energy_above_hull_meV_per_atom": 29, "magnetic_order": "none"}, "notes_on_the_results": {"notes": ["At Ir1, a coarser mesh of k-points changes the gradient by 7%.", "By Löwdin's projections, Ir1's d orbitals hold 8.17 electrons, and dxy + dx²−y² − (dxz + dyz)/2 − dz² is +0.05, with z along the axis of Vzz; Ir2's d orbitals hold 8.22 electrons, and dxy + dx²−y² − (dxz + dyz)/2 − dz² is −0.02, with z along the axis of Vzz. These counts move charge from anions to cations, so they compare only between sites with like neighbours, and to about 0.03 electron. A positive imbalance makes Vzz more positive, but uneven p orbitals, which aren't counted, often outweigh it.", "The gradient at Ir1 and Ir2 is less sure than the known error says. In our repeats of gradients over 0.3 × 10²¹ V/m² that passed our other checks, our DFT code's and VASP's sizes differed by over a quarter at 17 of 48 sites of Ni and 12 of 44 of Ir, against 4% of all others.", "At In, Sn1 and Sn2, a coarser mesh of k-points may change the gradient by up to a quarter, or by 0.04 × 10²¹ V/m² where it is small."]}, "run_times": {"this_property": ["Our DFT code, r²SCAN single point with electric field gradients (12 atoms, 768 k-points, 800 eV cutoff): 73 s on 16 vCPUs (AMD EPYC).", "Our DFT code, r²SCAN single point with electric field gradients (12 atoms, 360 k-points, 800 eV cutoff): 2.2 min on 4 vCPUs (AMD EPYC).", "Our DFT code, r²SCAN single point (12 atoms, 360 k-points): 41 s on 4 vCPUs (AMD EPYC).", "Together these used 31 vCPU-minutes."]}}